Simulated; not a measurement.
{"material": "amorphous Ga₀.₈Sc₀.₂O₁.₀₉N₀.₂₇ on GaN", "family": "amorphous insulators on GaN and silicon carbide", "design": {"channel": "GaN", "host": "Ga", "guest": "Sc", "share": 0.2, "nitrogen": 0.2}, "what": "one periodic stack of amorphous Ga₀.₈Sc₀.₂O₁.₀₉N₀.₂₇ and GaN(0001), with two interfaces", "formula": "Ga164Sc11H18N137O66", "method": "Quenched from the melt with the learned potential PET-MAD, and partly relaxed in r²SCAN with the channel's inner planes held. The barriers use this stack's line-up, HSE06 edges for the channel, and dielectric-dependent PBE0 edges for the vibrating glass. The channel is two mirrored halves, whose backs are capped with hydrogen and face each other across a gap.", "check_against_measurements": {"summary": "Barriers for holes were compared with 18 photoemission values from three groups, mostly of simple oxides on GaN. A change of insulator within one group's values was 0.63 eV off, against 1.03 eV for predicting no change, but among the metal oxides alone it was hardly better than predicting no change. Barriers for electrons failed the same check (1.6 eV off, no better than no change), and oxynitrides, the interface's own dipole and the other properties are unchecked.", "properties": {"barrier for holes": {"bar": "missed, with an error in a change of 0.63 eV, where 0.5 was allowed and predicting no change gives 1.03", "least_change_taken_as_resolved": "0.65 eV"}}, "failed": {"barrier for electrons": "an error in a change of 1.63 eV, against a bar of 0.50 and 1.60 for predicting no change"}}, "known_limit": "Against 12 measured cases on GaN and SiC, ten of this method's conduction edges were within about 0.8 eV, as often high as low. MgO's was about 3 eV too low, and that of an oxide of Al and Ti 1.5 eV too high. So a change in the barrier for electrons between insulators was no better than predicting none.", "caveats": ["By our own rule, a cell is partly crystallised if its cations' strongest Bragg peak is over half a perfect crystal's. Glassy ones have 0.15 to 0.4 of it, and some lie between.", "The hybrid's gaps of these glasses can miss those of real films by about 2 eV either way. Silica's is 9.9 eV against a measured 8.9 (Afanas'ev and Stesmans, 2000), and MgO's barriers on GaN are 2.3 eV for holes and 0.1 for electrons, against a measured 1.2 and 2.8 (Supardan and colleagues, 2019)."], "against_photoemission": "This very pair wasn't compared. In the check's Ga₂O₃ on GaN, the insulator's conduction edge over the channel's valence edge is 0.38 eV below one group's measured value, and the barrier for holes is within 0.1 eV of one group's measured value. Nitrogen moves the valence edge, and this design may miss by another amount.", "quench_ps": 13.8, "partly_crystallised": false, "strongest_bragg_peak_of_the_cations": 0.222, "barriers_ev": {"electrons": 1.106, "holes": -0.17}, "r2scan_gap_at_one_k_point_ev": 1.084, "largest_force_left_ev_angstrom": 0.069, "structure_from_learned_potential": {"lattice_angstrom": [[9.567, 5.524, 0.0], [-9.567, 5.524, 0.0], [0.0, 0.0, 47.557]], "sites_fractional": [["Ga", 0.0035, 0.501, 0.5892], ["Ga", 0.1747, 0.8352, 0.5892], ["Ga", 0.004, 0.9961, 0.5904], ["Ga", 0.1642, 0.3317, 0.5897], ["Ga", 0.3357, 0.6666, 0.5899], ["Ga", 0.3315, 0.166, 0.5886], ["Ga", 0.5036, 0.4986, 0.5898], ["Ga", 0.6698, 0.8371, 0.5907], ["Ga", 0.5077, 0.0069, 0.5912], ["Ga", 0.6707, 0.3338, 0.5875], ["Ga", 0.8394, 0.6704, 0.5867], ["Ga", 0.8362, 0.1654, 0.5933], ["N", 0.1708, 0.6674, 0.5759], ["N", 0.3397, 0.0037, 0.5764], ["N", 0.1654, 0.1653, 0.5762], ["N", 0.3352, 0.498, 0.5771], ["N", 0.5023, 0.837, 0.5773], ["N", 0.5007, 0.3317, 0.5762], ["N", 0.6685, 0.6688, 0.5764], ["N", 0.8384, 0.0005, 0.5778], ["N", 0.6734, 0.1678, 0.5764], ["N", 0.8373, 0.5017, 0.5755], ["N", 0.0078, 0.835, 0.5758], ["N", 0.9982, 0.3312, 0.5765], ["Ga", 0.1672, 0.6666, 0.5352], ["Ga", 0.3347, 0.0005, 0.5354], ["Ga", 0.1661, 0.1665, 0.5352], ["Ga", 0.3333, 0.4996, 0.5356], ["Ga", 0.5003, 0.8342, 0.5359], ["Ga", 0.4998, 0.3332, 0.535], ["Ga", 0.6663, 0.6672, 0.5353], ["Ga", 0.8341, 0.0007, 0.5362], ["Ga", 0.6679, 0.166, 0.5355], ["Ga", 0.8343, 0.5, 0.5347], ["Ga", 0.0017, 0.8344, 0.5348], ["Ga", 0.9989, 0.3322, 0.5357], ["N", 0.0, 0.5, 0.5219], ["N", 0.1667, 0.8333, 0.5219], ["N", 0.0, 0.0, 0.5219], ["N", 0.1667, 0.3333, 0.5219], ["N", 0.3333, 0.6667, 0.5219], ["N", 0.3333, 0.1667, 0.5219], ["N", 0.5, 0.5, 0.5219], ["N", 0.6667, 0.8333, 0.5219], ["N", 0.5, 0.0, 0.5219], ["N", 0.6667, 0.3333, 0.5219], ["N", 0.8333, 0.6667, 0.5219], ["N", 0.8333, 0.1667, 0.5219], ["Ga", 0.0, 0.5, 0.4808], ["Ga", 0.1667, 0.8333, 0.4808], ["Ga", 0.0, 0.0, 0.4808], ["Ga", 0.1667, 0.3333, 0.4808], ["Ga", 0.3333, 0.6667, 0.4808], ["Ga", 0.3333, 0.1667, 0.4808], ["Ga", 0.5, 0.5, 0.4808], ["Ga", 0.6667, 0.8333, 0.4808], ["Ga", 0.5, 0.0, 0.4808], ["Ga", 0.6667, 0.3333, 0.4808], ["Ga", 0.8333, 0.6667, 0.4808], ["Ga", 0.8333, 0.1667, 0.4808], ["N", 0.1667, 0.6667, 0.4673], ["N", 0.3333, 1.0, 0.4673], ["N", 0.1667, 0.1667, 0.4673], ["N", 0.3333, 0.5, 0.4673], ["N", 0.5, 0.8333, 0.4673], ["N", 0.5, 0.3333, 0.4673], ["N", 0.6667, 0.6667, 0.4673], ["N", 0.8333, 1.0, 0.4673], ["N", 0.6667, 0.1667, 0.4673], ["N", 0.8333, 0.5, 0.4673], ["N", 0.0, 0.8333, 0.4673], ["N", 1.0, 0.3333, 0.4673], ["Ga", 0.1667, 0.6667, 0.4261], ["Ga", 0.3333, 1.0, 0.4261], ["Ga", 0.1667, 0.1667, 0.4261], ["Ga", 0.3333, 0.5, 0.4261], ["Ga", 0.5, 0.8333, 0.4261], ["Ga", 0.5, 0.3333, 0.4261], ["Ga", 0.6667, 0.6667, 0.4261], ["Ga", 0.8333, 1.0, 0.4261], ["Ga", 0.6667, 0.1667, 0.4261], ["Ga", 0.8333, 0.5, 0.4261], ["Ga", 0.0, 0.8333, 0.4261], ["Ga", 1.0, 0.3333, 0.4261], ["N", 0.0, 0.5, 0.4127], ["N", 0.1667, 0.8333, 0.4127], ["N", 0.0, 0.0, 0.4127], ["N", 0.1667, 0.3333, 0.4127], ["N", 0.3333, 0.6667, 0.4127], ["N", 0.3333, 0.1667, 0.4127], ["N", 0.5, 0.5, 0.4127], ["N", 0.6667, 0.8333, 0.4127], ["N", 0.5, 0.0, 0.4127], ["N", 0.6667, 0.3333, 0.4127], ["N", 0.8333, 0.6667, 0.4127], ["N", 0.8333, 0.1667, 0.4127], ["Ga", 0.0, 0.5, 0.3715], ["Ga", 0.1667, 0.8333, 0.3715], ["Ga", 0.0, 0.0, 0.3715], ["Ga", 0.1667, 0.3333, 0.3715], ["Ga", 0.3333, 0.6667, 0.3715], ["Ga", 0.3333, 0.1667, 0.3715], ["Ga", 0.5, 0.5, 0.3715], ["Ga", 0.6667, 0.8333, 0.3715], ["Ga", 0.5, 0.0, 0.3715], ["Ga", 0.6667, 0.3333, 0.3715], ["Ga", 0.8333, 0.6667, 0.3715], ["Ga", 0.8333, 0.1667, 0.3715], ["N", 0.1667, 0.6667, 0.3581], ["N", 0.3333, 1.0, 0.3581], ["N", 0.1667, 0.1667, 0.3581], ["N", 0.3333, 0.5, 0.3581], ["N", 0.5, 0.8333, 0.3581], ["N", 0.5, 0.3333, 0.3581], ["N", 0.6667, 0.6667, 0.3581], ["N", 0.8333, 1.0, 0.3581], ["N", 0.6667, 0.1667, 0.3581], ["N", 0.8333, 0.5, 0.3581], ["N", 0.0, 0.8333, 0.3581], ["N", 1.0, 0.3333, 0.3581], ["H", 0.3333, 1.0, 0.3366], ["H", 0.1667, 0.1667, 0.3366], ["H", 0.3333, 0.5, 0.3366], ["H", 0.5, 0.8333, 0.3366], ["H", 0.6667, 0.6667, 0.3366], ["H", 0.6667, 0.1667, 0.3366], ["H", 0.8333, 0.5, 0.3366], ["H", 0.0, 0.8333, 0.3366], ["H", 1.0, 0.3333, 0.3366], ["Ga", 0.9963, 0.4939, 0.0013], ["Ga", 0.1651, 0.8298, 0.0015], ["Ga", 0.9997, 0.9974, 0.0008], ["Ga", 0.1774, 0.3449, 0.9948], ["Ga", 0.3306, 0.6653, 0.0052], ["Ga", 0.3338, 0.1592, 0.0014], ["Ga", 0.4976, 0.4946, 0.9993], ["Ga", 0.6677, 0.8317, 0.0023], ["Ga", 0.499, 0.9936, 0.9987], ["Ga", 0.6652, 0.3301, 0.0025], ["Ga", 0.8349, 0.6632, 0.0008], ["Ga", 0.8366, 0.1641, 0.001], ["N", 0.1586, 0.6616, 0.0148], ["N", 0.3346, 0.9931, 0.0142], ["N", 0.1682, 0.1701, 0.0105], ["N", 0.3356, 0.4988, 0.0139], ["N", 0.5026, 0.8335, 0.0148], ["N", 0.4977, 0.3294, 0.0143], ["N", 0.6663, 0.6621, 0.0124], ["N", 0.8343, 0.9979, 0.0144], ["N", 0.6662, 0.1611, 0.0124], ["N", 0.8322, 0.4968, 0.0144], ["N", 0.9988, 0.8312, 0.0142], ["N", 0.0054, 0.3311, 0.0128], ["Ga", 0.1647, 0.6661, 0.0556], ["Ga", 0.334, 0.999, 0.055], ["Ga", 0.167, 0.1684, 0.0535], ["Ga", 0.3332, 0.4981, 0.0548], ["Ga", 0.501, 0.8347, 0.0555], ["Ga", 0.4997, 0.3332, 0.055], ["Ga", 0.6663, 0.6654, 0.0545], ["Ga", 0.8338, 1.0, 0.0552], ["Ga", 0.6663, 0.1652, 0.0544], ["Ga", 0.8337, 0.5, 0.0553], ["Ga", 0.9999, 0.8331, 0.0551], ["Ga", 0.0019, 0.3332, 0.0542], ["N", 0.0, 0.5, 0.0681], ["N", 0.1667, 0.8333, 0.0681], ["N", 0.0, 0.0, 0.0681], ["N", 0.1667, 0.3333, 0.0681], ["N", 0.3333, 0.6667, 0.0681], ["N", 0.3333, 0.1667, 0.0681], ["N", 0.5, 0.5, 0.0681], ["N", 0.6667, 0.8333, 0.0681], ["N", 0.5, 0.0, 0.0681], ["N", 0.6667, 0.3333, 0.0681], ["N", 0.8333, 0.6667, 0.0681], ["N", 0.8333, 0.1667, 0.0681], ["Ga", 0.0, 0.5, 0.1092], ["Ga", 0.1667, 0.8333, 0.1092], ["Ga", 0.0, 0.0, 0.1092], ["Ga", 0.1667, 0.3333, 0.1092], ["Ga", 0.3333, 0.6667, 0.1092], ["Ga", 0.3333, 0.1667, 0.1092], ["Ga", 0.5, 0.5, 0.1092], ["Ga", 0.6667, 0.8333, 0.1092], ["Ga", 0.5, 0.0, 0.1092], ["Ga", 0.6667, 0.3333, 0.1092], ["Ga", 0.8333, 0.6667, 0.1092], ["Ga", 0.8333, 0.1667, 0.1092], ["N", 0.1667, 0.6667, 0.1227], ["N", 0.3333, 1.0, 0.1227], ["N", 0.1667, 0.1667, 0.1227], ["N", 0.3333, 0.5, 0.1227], ["N", 0.5, 0.8333, 0.1227], ["N", 0.5, 0.3333, 0.1227], ["N", 0.6667, 0.6667, 0.1227], ["N", 0.8333, 1.0, 0.1227], ["N", 0.6667, 0.1667, 0.1227], ["N", 0.8333, 0.5, 0.1227], ["N", 0.0, 0.8333, 0.1227], ["N", 1.0, 0.3333, 0.1227], ["Ga", 0.1667, 0.6667, 0.1638], ["Ga", 0.3333, 1.0, 0.1638], ["Ga", 0.1667, 0.1667, 0.1638], ["Ga", 0.3333, 0.5, 0.1638], ["Ga", 0.5, 0.8333, 0.1638], ["Ga", 0.5, 0.3333, 0.1638], ["Ga", 0.6667, 0.6667, 0.1638], ["Ga", 0.8333, 1.0, 0.1638], ["Ga", 0.6667, 0.1667, 0.1638], ["Ga", 0.8333, 0.5, 0.1638], ["Ga", 0.0, 0.8333, 0.1638], ["Ga", 1.0, 0.3333, 0.1638], ["N", 0.0, 0.5, 0.1773], ["N", 0.1667, 0.8333, 0.1773], ["N", 0.0, 0.0, 0.1773], ["N", 0.1667, 0.3333, 0.1773], ["N", 0.3333, 0.6667, 0.1773], ["N", 0.3333, 0.1667, 0.1773], ["N", 0.5, 0.5, 0.1773], ["N", 0.6667, 0.8333, 0.1773], ["N", 0.5, 0.0, 0.1773], ["N", 0.6667, 0.3333, 0.1773], ["N", 0.8333, 0.6667, 0.1773], ["N", 0.8333, 0.1667, 0.1773], ["Ga", 0.0, 0.5, 0.2184], ["Ga", 0.1667, 0.8333, 0.2184], ["Ga", 0.0, 0.0, 0.2184], ["Ga", 0.1667, 0.3333, 0.2184], ["Ga", 0.3333, 0.6667, 0.2184], ["Ga", 0.3333, 0.1667, 0.2184], ["Ga", 0.5, 0.5, 0.2184], ["Ga", 0.6667, 0.8333, 0.2184], ["Ga", 0.5, 0.0, 0.2184], ["Ga", 0.6667, 0.3333, 0.2184], ["Ga", 0.8333, 0.6667, 0.2184], ["Ga", 0.8333, 0.1667, 0.2184], ["N", 0.1667, 0.6667, 0.2319], ["N", 0.3333, 1.0, 0.2319], ["N", 0.1667, 0.1667, 0.2319], ["N", 0.3333, 0.5, 0.2319], ["N", 0.5, 0.8333, 0.2319], ["N", 0.5, 0.3333, 0.2319], ["N", 0.6667, 0.6667, 0.2319], ["N", 0.8333, 1.0, 0.2319], ["N", 0.6667, 0.1667, 0.2319], ["N", 0.8333, 0.5, 0.2319], ["N", 0.0, 0.8333, 0.2319], ["N", 1.0, 0.3333, 0.2319], ["H", 0.3333, 1.0, 0.2534], ["H", 0.1667, 0.1667, 0.2534], ["H", 0.3333, 0.5, 0.2534], ["H", 0.5, 0.8333, 0.2534], ["H", 0.6667, 0.6667, 0.2534], ["H", 0.6667, 0.1667, 0.2534], ["H", 0.8333, 0.5, 0.2534], ["H", 0.0, 0.8333, 0.2534], ["H", 1.0, 0.3333, 0.2534], ["Ga", 0.4064, 0.9684, 0.7395], ["Ga", 0.7011, 0.5186, 0.6412], ["O", 0.9615, 0.9567, 0.9624], ["Ga", 0.829, 0.4864, 0.9455], ["Ga", 0.3137, 0.4799, 0.6883], ["O", 0.1595, 0.6118, 0.7719], ["O", 0.9936, 0.5894, 0.8734], ["O", 0.4141, 0.5307, 0.7697], ["O", 0.4631, 0.7751, 0.791], ["Ga", 0.2294, 0.5795, 0.9383], ["N", 0.4451, 0.3125, 0.9109], ["Sc", 0.6135, 0.9764, 0.7804], ["O", 0.8606, 0.1542, 0.9618], ["N", 0.7207, 0.1112, 0.8176], ["O", 0.3338, 0.2369, 0.7867], ["Ga", 0.5071, 0.668, 0.6426], ["Ga", 0.7269, 0.6055, 0.8441], ["O", 0.4956, 0.2186, 0.669], ["Ga", 0.9971, 0.3176, 0.9451], ["Ga", 0.865, 0.3037, 0.8015], ["Ga", 0.8843, 0.5317, 0.6892], ["O", 0.9699, 0.216, 0.7257], ["O", 0.8348, 0.4197, 0.7772], ["O", 0.4193, 0.6405, 0.9248], ["O", 0.3018, 0.9798, 0.9069], ["O", 0.8631, 0.6559, 0.9614], ["O", 0.6578, 0.8374, 0.6298], ["N", 0.8946, 0.9486, 0.8474], ["O", 0.4152, 0.0671, 0.8472], ["Sc", 0.7537, 0.565, 0.7829], ["Ga", 0.9528, 0.8131, 0.6526], ["O", 0.9726, 0.2136, 0.795], ["O", 0.7082, 0.7082, 0.7292], ["Ga", 0.0541, 0.4115, 0.7133], ["Sc", 0.2059, 0.0403, 0.7662], ["Sc", 0.3302, 0.6433, 0.7545], ["N", 0.4907, 0.659, 0.6827], ["Ga", 0.3807, 0.1979, 0.7013], ["Ga", 0.3302, 0.9764, 0.9438], ["O", 0.2806, 0.4306, 0.8895], ["Ga", 0.4904, 0.7956, 0.9482], ["O", 0.7689, 0.971, 0.7545], ["O", 0.99, 0.3328, 0.9077], ["O", 0.2081, 0.8431, 0.6275], ["Ga", 0.6023, 0.1645, 0.837], ["O", 0.0216, 0.9793, 0.6299], ["O", 0.922, 0.6995, 0.7616], ["N", 0.0198, 0.0042, 0.7489], ["Ga", 0.6804, 0.6871, 0.6929], ["N", 0.2995, 0.3046, 0.6788], ["O", 0.7166, 0.5398, 0.6799], ["Ga", 0.1372, 0.1604, 0.6478], ["N", 0.5245, 0.5039, 0.6308], ["O", 0.5931, 0.5048, 0.8137], ["O", 0.244, 0.486, 0.7241], ["O", 0.9898, 0.8299, 0.9072], ["Ga", 0.6199, 0.3982, 0.8901], ["O", 0.6782, 0.3526, 0.6266], ["O", 0.84, 0.3554, 0.6714], ["Ga", 0.7954, 0.996, 0.6584], ["O", 0.6638, 0.8493, 0.9628], ["Sc", 0.3023, 0.1266, 0.8799], ["N", 0.2149, 0.7428, 0.8354], ["Ga", 0.7588, 0.0798, 0.7215], ["Ga", 0.8733, 0.0954, 0.8343], ["Ga", 0.4267, 0.3259, 0.6495], ["O", 0.4843, 0.9648, 0.9578], ["O", 0.1709, 0.6803, 0.92], ["O", 0.825, 0.9784, 0.908], ["Ga", 0.4255, 0.4869, 0.8616], ["O", 0.5913, 0.4178, 0.7564], ["Ga", 0.1731, 0.8431, 0.6993], ["N", 0.3289, 0.8438, 0.6796], ["O", 0.1615, 0.862, 0.9629], ["N", 0.6748, 0.9995, 0.6877], ["O", 0.1395, 0.9266, 0.8592], ["O", 0.1462, 0.9517, 0.8041], ["Sc", 0.355, 0.0072, 0.6518], ["O", 0.8177, 0.8366, 0.6716], ["Ga", 0.9907, 0.8756, 0.829], ["O", 0.2825, 0.2266, 0.7335], ["O", 0.783, 0.4352, 0.9101], ["Sc", 0.8886, 0.3811, 0.8755], ["Ga", 0.5, 0.3067, 0.9473], ["Ga", 0.9954, 0.5823, 0.7565], ["Ga", 0.6891, 0.2126, 0.6489], ["Ga", 0.5364, 0.6406, 0.7993], ["O", 0.967, 0.2446, 0.8586], ["N", 0.1896, 0.3935, 0.9537], ["O", 0.9324, 0.4241, 0.8312], ["O", 0.0315, 0.5075, 0.6274], ["O", 0.8502, 0.6723, 0.6258], ["N", 0.8287, 0.1647, 0.6341], ["Ga", 0.0182, 0.6146, 0.8342], ["Ga", 0.0987, 0.2797, 0.8854], ["O", 0.132, 0.3029, 0.6281], ["O", 0.4579, 0.0266, 0.7765], ["N", 0.6149, 0.5516, 0.8746], ["N", 0.4256, 0.5994, 0.8327], ["O", 0.305, 0.164, 0.6284], ["Ga", 0.8269, 0.9864, 0.9447], ["Ga", 0.4906, 0.8392, 0.6927], ["O", 0.2095, 0.0286, 0.6875], ["O", 0.4571, 0.8356, 0.7329], ["O", 0.3245, 0.7004, 0.9684], ["O", 0.7061, 0.1512, 0.7508], ["Ga", 0.3377, 0.6922, 0.8231], ["Ga", 0.8392, 0.8257, 0.7533], ["Ga", 0.9906, 0.3424, 0.6472], ["O", 0.3694, 0.1414, 0.9638], ["O", 0.6741, 0.2869, 0.8673], ["Ga", 0.9962, 0.8258, 0.945], ["O", 0.6681, 0.3474, 0.9636], ["O", 0.9661, 0.4585, 0.9621], ["O", 0.3712, 0.296, 0.8507], ["Ga", 0.2616, 0.9273, 0.8299], ["O", 0.5254, 0.0547, 0.6298], ["O", 0.4777, 0.15, 0.7267], ["Ga", 0.4537, 0.3107, 0.8168], ["Ga", 0.9511, 0.9599, 0.8861], ["Sc", 0.1329, 0.7746, 0.8897], ["O", 0.1314, 0.4567, 0.6754], ["Sc", 0.1827, 0.6764, 0.651], ["Ga", 0.9535, 0.1214, 0.7626], ["Sc", 0.0965, 0.1228, 0.7094], ["O", 0.59, 0.268, 0.8074], ["O", 0.4756, 0.4542, 0.9611], ["O", 0.123, 0.1296, 0.8924], ["O", 0.3448, 0.661, 0.6291], ["Ga", 0.3724, 0.4426, 0.9256], ["Sc", 0.6066, 0.2474, 0.7637], ["N", 0.8914, 0.677, 0.824], ["N", 0.0241, 0.7188, 0.6753], ["Ga", 0.4058, 0.3708, 0.7578], ["N", 0.9657, 0.5084, 0.721], ["O", 0.2151, 0.8956, 0.7373], ["O", 0.7234, 0.7403, 0.7867], ["O", 0.9932, 0.1149, 0.6742]]}, "structure_after_r2scan": {"lattice_angstrom": [[9.567, 5.524, 0.0], [-9.567, 5.524, 0.0], [0.0, 0.0, 47.557]], "sites_fractional": [["Ga", 0.0012, 0.5024, 0.5892], ["Ga", 0.1722, 0.8368, 0.5893], ["Ga", 0.0024, 0.9989, 0.5909], ["Ga", 0.1612, 0.3327, 0.59], ["Ga", 0.3327, 0.6682, 0.5899], ["Ga", 0.3293, 0.1681, 0.5889], ["Ga", 0.5012, 0.5006, 0.5899], ["Ga", 0.667, 0.8384, 0.5909], ["Ga", 0.5046, 0.0084, 0.5915], ["Ga", 0.6682, 0.3357, 0.588], ["Ga", 0.837, 0.6723, 0.5869], ["Ga", 0.833, 0.1672, 0.5937], ["N", 0.1683, 0.6689, 0.5759], ["N", 0.3373, 0.0056, 0.5765], ["N", 0.1634, 0.1671, 0.5762], ["N", 0.3324, 0.4993, 0.5771], ["N", 0.4997, 0.8387, 0.5772], ["N", 0.4986, 0.3336, 0.5762], ["N", 0.6663, 0.6706, 0.5763], ["N", 0.8362, 0.0024, 0.5781], ["N", 0.6707, 0.1697, 0.5766], ["N", 0.8351, 0.5035, 0.5756], ["N", 0.0057, 0.8373, 0.5759], ["N", 0.9958, 0.3326, 0.5765], ["Ga", 0.167, 0.6668, 0.5353], ["Ga", 0.3346, 0.0009, 0.5356], ["Ga", 0.1657, 0.1666, 0.5354], ["Ga", 0.3329, 0.4996, 0.5358], ["Ga", 0.5, 0.8345, 0.536], ["Ga", 0.4996, 0.3333, 0.5352], ["Ga", 0.666, 0.6675, 0.5354], ["Ga", 0.8339, 0.001, 0.5365], ["Ga", 0.6677, 0.1664, 0.5358], ["Ga", 0.8341, 0.5002, 0.5349], ["Ga", 0.0015, 0.8347, 0.5351], ["Ga", 0.9986, 0.3323, 0.5359], ["N", 0.0, 0.5, 0.5219], ["N", 0.1667, 0.8333, 0.5219], ["N", 0.0, 0.0, 0.5219], ["N", 0.1667, 0.3333, 0.5219], ["N", 0.3333, 0.6667, 0.5219], ["N", 0.3333, 0.1667, 0.5219], ["N", 0.5, 0.5, 0.5219], ["N", 0.6667, 0.8333, 0.5219], ["N", 0.5, 0.0, 0.5219], ["N", 0.6667, 0.3333, 0.5219], ["N", 0.8333, 0.6667, 0.5219], ["N", 0.8333, 0.1667, 0.5219], ["Ga", 0.0, 0.5, 0.4808], ["Ga", 0.1667, 0.8333, 0.4808], ["Ga", 0.0, 0.0, 0.4808], ["Ga", 0.1667, 0.3333, 0.4808], ["Ga", 0.3333, 0.6667, 0.4808], ["Ga", 0.3333, 0.1667, 0.4808], ["Ga", 0.5, 0.5, 0.4808], ["Ga", 0.6667, 0.8333, 0.4808], ["Ga", 0.5, 0.0, 0.4808], ["Ga", 0.6667, 0.3333, 0.4808], ["Ga", 0.8333, 0.6667, 0.4808], ["Ga", 0.8333, 0.1667, 0.4808], ["N", 0.1667, 0.6667, 0.4673], ["N", 0.3333, 1.0, 0.4673], ["N", 0.1667, 0.1667, 0.4673], ["N", 0.3333, 0.5, 0.4673], ["N", 0.5, 0.8333, 0.4673], ["N", 0.5, 0.3333, 0.4673], ["N", 0.6667, 0.6667, 0.4673], ["N", 0.8333, 1.0, 0.4673], ["N", 0.6667, 0.1667, 0.4673], ["N", 0.8333, 0.5, 0.4673], ["N", 0.0, 0.8333, 0.4673], ["N", 1.0, 0.3333, 0.4673], ["Ga", 0.1667, 0.6667, 0.4261], ["Ga", 0.3333, 1.0, 0.4261], ["Ga", 0.1667, 0.1667, 0.4261], ["Ga", 0.3333, 0.5, 0.4261], ["Ga", 0.5, 0.8333, 0.4261], ["Ga", 0.5, 0.3333, 0.4261], ["Ga", 0.6667, 0.6667, 0.4261], ["Ga", 0.8333, 1.0, 0.4261], ["Ga", 0.6667, 0.1667, 0.4261], ["Ga", 0.8333, 0.5, 0.4261], ["Ga", 0.0, 0.8333, 0.4261], ["Ga", 1.0, 0.3333, 0.4261], ["N", 0.0, 0.5, 0.4127], ["N", 0.1667, 0.8333, 0.4127], ["N", 0.0, 0.0, 0.4127], ["N", 0.1667, 0.3333, 0.4127], ["N", 0.3333, 0.6667, 0.4127], ["N", 0.3333, 0.1667, 0.4127], ["N", 0.5, 0.5, 0.4127], ["N", 0.6667, 0.8333, 0.4127], ["N", 0.5, 0.0, 0.4127], ["N", 0.6667, 0.3333, 0.4127], ["N", 0.8333, 0.6667, 0.4127], ["N", 0.8333, 0.1667, 0.4127], ["Ga", 0.0, 0.5, 0.3715], ["Ga", 0.1667, 0.8333, 0.3715], ["Ga", 0.0, 0.0, 0.3715], ["Ga", 0.1667, 0.3333, 0.3715], ["Ga", 0.3333, 0.6667, 0.3715], ["Ga", 0.3333, 0.1667, 0.3715], ["Ga", 0.5, 0.5, 0.3715], ["Ga", 0.6667, 0.8333, 0.3715], ["Ga", 0.5, 0.0, 0.3715], ["Ga", 0.6667, 0.3333, 0.3715], ["Ga", 0.8333, 0.6667, 0.3715], ["Ga", 0.8333, 0.1667, 0.3715], ["N", 0.1667, 0.6667, 0.3581], ["N", 0.3333, 1.0, 0.3581], ["N", 0.1667, 0.1667, 0.3581], ["N", 0.3333, 0.5, 0.3581], ["N", 0.5, 0.8333, 0.3581], ["N", 0.5, 0.3333, 0.3581], ["N", 0.6667, 0.6667, 0.3581], ["N", 0.8333, 1.0, 0.3581], ["N", 0.6667, 0.1667, 0.3581], ["N", 0.8333, 0.5, 0.3581], ["N", 0.0, 0.8333, 0.3581], ["N", 1.0, 0.3333, 0.3581], ["H", 0.3333, 1.0, 0.3366], ["H", 0.1667, 0.1667, 0.3366], ["H", 0.3333, 0.5, 0.3366], ["H", 0.5, 0.8333, 0.3366], ["H", 0.6667, 0.6667, 0.3366], ["H", 0.6667, 0.1667, 0.3366], ["H", 0.8333, 0.5, 0.3366], ["H", 0.0, 0.8333, 0.3366], ["H", 1.0, 0.3333, 0.3366], ["Ga", 0.9958, 0.4948, 0.0008], ["Ga", 0.1645, 0.8309, 0.0007], ["Ga", 0.9993, 0.9982, 0.0002], ["Ga", 0.1774, 0.3468, 0.994], ["Ga", 0.33, 0.666, 0.0044], ["Ga", 0.3338, 0.1599, 0.0008], ["Ga", 0.4969, 0.4947, 0.9991], ["Ga", 0.6672, 0.8325, 0.0017], ["Ga", 0.4979, 0.9939, 0.9979], ["Ga", 0.6647, 0.3309, 0.0019], ["Ga", 0.8349, 0.6643, 0.0003], ["Ga", 0.8365, 0.165, 0.0005], ["N", 0.1583, 0.6627, 0.0145], ["N", 0.3342, 0.9935, 0.014], ["N", 0.1682, 0.1707, 0.0104], ["N", 0.3352, 0.5, 0.0138], ["N", 0.5021, 0.8344, 0.0146], ["N", 0.4975, 0.3297, 0.0144], ["N", 0.6662, 0.663, 0.0123], ["N", 0.8341, 0.9986, 0.0142], ["N", 0.6657, 0.1616, 0.0121], ["N", 0.8318, 0.4977, 0.0144], ["N", 0.9987, 0.8322, 0.0141], ["N", 0.005, 0.3321, 0.0127], ["Ga", 0.1645, 0.6663, 0.0552], ["Ga", 0.334, 0.999, 0.0547], ["Ga", 0.167, 0.1686, 0.0532], ["Ga", 0.333, 0.4983, 0.0545], ["Ga", 0.5009, 0.8348, 0.0551], ["Ga", 0.4995, 0.3332, 0.0548], ["Ga", 0.6663, 0.6655, 0.0541], ["Ga", 0.8337, 0.0001, 0.0549], ["Ga", 0.666, 0.1651, 0.0541], ["Ga", 0.8336, 0.5001, 0.055], ["Ga", 0.9998, 0.8333, 0.0548], ["Ga", 0.0019, 0.3334, 0.0539], ["N", 0.0, 0.5, 0.0681], ["N", 0.1667, 0.8333, 0.0681], ["N", 0.0, 0.0, 0.0681], ["N", 0.1667, 0.3333, 0.0681], ["N", 0.3333, 0.6667, 0.0681], ["N", 0.3333, 0.1667, 0.0681], ["N", 0.5, 0.5, 0.0681], ["N", 0.6667, 0.8333, 0.0681], ["N", 0.5, 0.0, 0.0681], ["N", 0.6667, 0.3333, 0.0681], ["N", 0.8333, 0.6667, 0.0681], ["N", 0.8333, 0.1667, 0.0681], ["Ga", 0.0, 0.5, 0.1092], ["Ga", 0.1667, 0.8333, 0.1092], ["Ga", 0.0, 0.0, 0.1092], ["Ga", 0.1667, 0.3333, 0.1092], ["Ga", 0.3333, 0.6667, 0.1092], ["Ga", 0.3333, 0.1667, 0.1092], ["Ga", 0.5, 0.5, 0.1092], ["Ga", 0.6667, 0.8333, 0.1092], ["Ga", 0.5, 0.0, 0.1092], ["Ga", 0.6667, 0.3333, 0.1092], ["Ga", 0.8333, 0.6667, 0.1092], ["Ga", 0.8333, 0.1667, 0.1092], ["N", 0.1667, 0.6667, 0.1227], ["N", 0.3333, 1.0, 0.1227], ["N", 0.1667, 0.1667, 0.1227], ["N", 0.3333, 0.5, 0.1227], ["N", 0.5, 0.8333, 0.1227], ["N", 0.5, 0.3333, 0.1227], ["N", 0.6667, 0.6667, 0.1227], ["N", 0.8333, 1.0, 0.1227], ["N", 0.6667, 0.1667, 0.1227], ["N", 0.8333, 0.5, 0.1227], ["N", 0.0, 0.8333, 0.1227], ["N", 1.0, 0.3333, 0.1227], ["Ga", 0.1667, 0.6667, 0.1638], ["Ga", 0.3333, 1.0, 0.1638], ["Ga", 0.1667, 0.1667, 0.1638], ["Ga", 0.3333, 0.5, 0.1638], ["Ga", 0.5, 0.8333, 0.1638], ["Ga", 0.5, 0.3333, 0.1638], ["Ga", 0.6667, 0.6667, 0.1638], ["Ga", 0.8333, 1.0, 0.1638], ["Ga", 0.6667, 0.1667, 0.1638], ["Ga", 0.8333, 0.5, 0.1638], ["Ga", 0.0, 0.8333, 0.1638], ["Ga", 1.0, 0.3333, 0.1638], ["N", 0.0, 0.5, 0.1773], ["N", 0.1667, 0.8333, 0.1773], ["N", 0.0, 0.0, 0.1773], ["N", 0.1667, 0.3333, 0.1773], ["N", 0.3333, 0.6667, 0.1773], ["N", 0.3333, 0.1667, 0.1773], ["N", 0.5, 0.5, 0.1773], ["N", 0.6667, 0.8333, 0.1773], ["N", 0.5, 0.0, 0.1773], ["N", 0.6667, 0.3333, 0.1773], ["N", 0.8333, 0.6667, 0.1773], ["N", 0.8333, 0.1667, 0.1773], ["Ga", 0.0, 0.5, 0.2184], ["Ga", 0.1667, 0.8333, 0.2184], ["Ga", 0.0, 0.0, 0.2184], ["Ga", 0.1667, 0.3333, 0.2184], ["Ga", 0.3333, 0.6667, 0.2184], ["Ga", 0.3333, 0.1667, 0.2184], ["Ga", 0.5, 0.5, 0.2184], ["Ga", 0.6667, 0.8333, 0.2184], ["Ga", 0.5, 0.0, 0.2184], ["Ga", 0.6667, 0.3333, 0.2184], ["Ga", 0.8333, 0.6667, 0.2184], ["Ga", 0.8333, 0.1667, 0.2184], ["N", 0.1667, 0.6667, 0.2319], ["N", 0.3333, 1.0, 0.2319], ["N", 0.1667, 0.1667, 0.2319], ["N", 0.3333, 0.5, 0.2319], ["N", 0.5, 0.8333, 0.2319], ["N", 0.5, 0.3333, 0.2319], ["N", 0.6667, 0.6667, 0.2319], ["N", 0.8333, 1.0, 0.2319], ["N", 0.6667, 0.1667, 0.2319], ["N", 0.8333, 0.5, 0.2319], ["N", 0.0, 0.8333, 0.2319], ["N", 1.0, 0.3333, 0.2319], ["H", 0.3333, 1.0, 0.2534], ["H", 0.1667, 0.1667, 0.2534], ["H", 0.3333, 0.5, 0.2534], ["H", 0.5, 0.8333, 0.2534], ["H", 0.6667, 0.6667, 0.2534], ["H", 0.6667, 0.1667, 0.2534], ["H", 0.8333, 0.5, 0.2534], ["H", 0.0, 0.8333, 0.2534], ["H", 1.0, 0.3333, 0.2534], ["Ga", 0.392, 0.9689, 0.7397], ["Ga", 0.6963, 0.5237, 0.6415], ["O", 0.9599, 0.9591, 0.962], ["Ga", 0.8279, 0.4893, 0.945], ["Ga", 0.3062, 0.4833, 0.6888], ["O", 0.1437, 0.6143, 0.7727], ["O", 0.9826, 0.594, 0.8736], ["O", 0.3946, 0.5299, 0.7716], ["O", 0.4477, 0.7783, 0.7917], ["Ga", 0.2287, 0.5828, 0.9367], ["N", 0.44, 0.3155, 0.9109], ["Sc", 0.5986, 0.9801, 0.7809], ["O", 0.8608, 0.1568, 0.9615], ["N", 0.7105, 0.1172, 0.8173], ["O", 0.3228, 0.2361, 0.7869], ["Ga", 0.4998, 0.671, 0.6427], ["Ga", 0.7168, 0.6128, 0.8444], ["O", 0.4887, 0.22, 0.6694], ["Ga", 0.9958, 0.3215, 0.9445], ["Ga", 0.8528, 0.308, 0.8014], ["Ga", 0.8768, 0.5364, 0.6893], ["O", 0.958, 0.2186, 0.7267], ["O", 0.8208, 0.4212, 0.7768], ["O", 0.4195, 0.6423, 0.9243], ["O", 0.2969, 0.9843, 0.9063], ["O", 0.8634, 0.659, 0.9612], ["O", 0.6495, 0.8394, 0.6296], ["N", 0.8843, 0.9531, 0.8466], ["O", 0.4053, 0.0744, 0.8467], ["Sc", 0.7374, 0.5634, 0.7836], ["Ga", 0.946, 0.8186, 0.6528], ["O", 0.9627, 0.2178, 0.7957], ["O", 0.6936, 0.722, 0.7288], ["Ga", 0.0472, 0.4161, 0.714], ["Sc", 0.1959, 0.0413, 0.7662], ["Sc", 0.3157, 0.6464, 0.7559], ["N", 0.4818, 0.6631, 0.6825], ["Ga", 0.3671, 0.2013, 0.7013], ["Ga", 0.3271, 0.9775, 0.9428], ["O", 0.2733, 0.4345, 0.8903], ["Ga", 0.4887, 0.7969, 0.9474], ["O", 0.7568, 0.9779, 0.7559], ["O", 0.9879, 0.3425, 0.9076], ["O", 0.2042, 0.8453, 0.6274], ["Ga", 0.593, 0.1702, 0.8367], ["O", 0.0196, 0.9849, 0.6303], ["O", 0.9002, 0.6963, 0.7607], ["N", 0.006, 0.004, 0.7495], ["Ga", 0.6716, 0.6931, 0.6927], ["N", 0.2951, 0.3098, 0.6783], ["O", 0.709, 0.5458, 0.6801], ["Ga", 0.1335, 0.1659, 0.6491], ["N", 0.5199, 0.5081, 0.6307], ["O", 0.5788, 0.5079, 0.8145], ["O", 0.2368, 0.4912, 0.7245], ["O", 0.9847, 0.8337, 0.9065], ["Ga", 0.6144, 0.404, 0.8898], ["O", 0.6733, 0.3572, 0.6268], ["O", 0.8325, 0.3611, 0.6713], ["Ga", 0.7898, 0.0041, 0.6595], ["O", 0.6622, 0.853, 0.9626], ["Sc", 0.2934, 0.131, 0.8796], ["N", 0.2044, 0.7492, 0.837], ["Ga", 0.7462, 0.0828, 0.7225], ["Ga", 0.867, 0.103, 0.8333], ["Ga", 0.4241, 0.3303, 0.6496], ["O", 0.4807, 0.9644, 0.9573], ["O", 0.1741, 0.6887, 0.9191], ["O", 0.819, 0.9806, 0.9076], ["Ga", 0.4186, 0.4936, 0.8622], ["O", 0.5738, 0.4205, 0.7564], ["Ga", 0.1623, 0.8455, 0.6992], ["N", 0.3199, 0.8465, 0.6798], ["O", 0.1593, 0.865, 0.9625], ["N", 0.6651, 0.006, 0.688], ["O", 0.1302, 0.934, 0.8591], ["O", 0.1338, 0.95, 0.8036], ["Sc", 0.3471, 0.0103, 0.6519], ["O", 0.8107, 0.8432, 0.6716], ["Ga", 0.9794, 0.878, 0.8285], ["O", 0.2662, 0.2299, 0.7336], ["O", 0.7756, 0.4362, 0.9101], ["Sc", 0.881, 0.3853, 0.875], ["Ga", 0.4989, 0.3088, 0.9467], ["Ga", 0.9798, 0.5834, 0.7568], ["Ga", 0.6799, 0.2154, 0.65], ["Ga", 0.5216, 0.6427, 0.8003], ["O", 0.9578, 0.2485, 0.8588], ["N", 0.1879, 0.3956, 0.9533], ["O", 0.9248, 0.4291, 0.8309], ["O", 0.0259, 0.5094, 0.6274], ["O", 0.8439, 0.6776, 0.6258], ["N", 0.8206, 0.1684, 0.6344], ["Ga", 0.0072, 0.6191, 0.8342], ["Ga", 0.092, 0.2845, 0.8849], ["O", 0.1232, 0.3024, 0.6281], ["O", 0.4392, 0.0273, 0.7769], ["N", 0.607, 0.5568, 0.8751], ["N", 0.4172, 0.609, 0.8343], ["O", 0.3021, 0.1694, 0.6283], ["Ga", 0.8255, 0.9888, 0.9441], ["Ga", 0.4817, 0.8414, 0.6933], ["O", 0.1979, 0.032, 0.6871], ["O", 0.4445, 0.8373, 0.7334], ["O", 0.3234, 0.6992, 0.9678], ["O", 0.6845, 0.1513, 0.7506], ["Ga", 0.3267, 0.6982, 0.8246], ["Ga", 0.8243, 0.8265, 0.7542], ["Ga", 0.9826, 0.3448, 0.6479], ["O", 0.3705, 0.1427, 0.9635], ["O", 0.6673, 0.2936, 0.8668], ["Ga", 0.9945, 0.8287, 0.944], ["O", 0.6671, 0.3511, 0.9634], ["O", 0.9637, 0.4607, 0.962], ["O", 0.3586, 0.3008, 0.8512], ["Ga", 0.2517, 0.9331, 0.8296], ["O", 0.5177, 0.0584, 0.6296], ["O", 0.4578, 0.1501, 0.7272], ["Ga", 0.4414, 0.3134, 0.8173], ["Ga", 0.9456, 0.9644, 0.885], ["Sc", 0.1295, 0.7788, 0.888], ["O", 0.124, 0.459, 0.6757], ["Sc", 0.1757, 0.6788, 0.6513], ["Ga", 0.9425, 0.1233, 0.7635], ["Sc", 0.0806, 0.1222, 0.7108], ["O", 0.5794, 0.2743, 0.8074], ["O", 0.4721, 0.4535, 0.9614], ["O", 0.115, 0.1342, 0.8924], ["O", 0.3373, 0.6628, 0.6289], ["Ga", 0.368, 0.4418, 0.9253], ["Sc", 0.5855, 0.2478, 0.7638], ["N", 0.8794, 0.6796, 0.8238], ["N", 0.0155, 0.7222, 0.6749], ["Ga", 0.388, 0.3727, 0.7586], ["N", 0.9637, 0.5187, 0.7208], ["O", 0.2007, 0.8956, 0.7372], ["O", 0.707, 0.7394, 0.7868], ["O", 0.9868, 0.1228, 0.6747]]}, "definitions": "The barrier for holes is the channel's valence edge less the insulator's, and that for electrons is the insulator's conduction edge less the channel's. By our own rule, the glass's valence edge passes over one filled level for every 20 anions, which in oxides usually puts it 0.2 to 0.7 eV under the highest, and with nitrogen can put it further. Its conduction edge passes over up to as many empty levels that are spread over fewer than ten atoms.", "run_times": ["r²SCAN and HSE06 on the channel's crystal (4 atoms): 11 s on 16 vCPUs (Intel Xeon).", "melt, quench and vibrations of the glass with PET-MAD, 6 runs (123 atoms): 2,432 to 2,554 s each on 4 vCPUs (AMD EPYC).", "r²SCAN relaxation of the glass in the DFT code, 6 runs (123 atoms): 121 to 533 s each on 16 vCPUs (AMD EPYC, Intel Xeon).", "levels of the glass in the DFT code, once with HSE06 and twice with dielectric-dependent PBE0, 6 runs (123 atoms): 465 to 998 s each on 16 vCPUs (AMD EPYC, Intel Xeon).", "melt and quench of the insulator on the channel with PET-MAD, 10 runs (306 atoms): 738 to 1,969 s each on 16 vCPUs (AMD EPYC, Intel Xeon).", "r²SCAN relaxation of the stack in the DFT code, 10 runs (396 atoms): 461 to 1,216 s each on 16 vCPUs (AMD EPYC, Intel Xeon)."]}